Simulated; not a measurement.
{"formula": "Rb3Tl2PuO6", "space_group": "C2/m", "property": "magnetic ordering temperature, exchange couplings and magnons", "method": {"name": "r²SCAN+U (U = 1 eV on Pu) fit to collinear orders' energies, with a classical Monte Carlo", "program": "The DFT code and UppASD 6.0.2", "known_error": "Our tests had too few crystals with such spins to give its error."}, "notes": ["These values belong to the calculated collinear order, which may well not be the real one, and another order would have others.", "The couplings are from the energies of collinear orders, with the relaxed crystal held. 10 runs were made, in cells of up to 24 atoms. The k-meshes have 18 to 24 points.", "The Curie–Weiss temperature is much rougher than an ordering temperature, and can have the wrong sign where couplings compete.", "With the same couplings, quantum spins S would have mean-field and Curie–Weiss temperatures (S + 1)/S times as large as these classical ones.", "With a U the couplings and magnons may still be too strong. Classical spins order too low, which can hide that in the temperature.", "The remaining notes are on the crystal's structure and ground state.", "With spin–orbit coupling a gap in r²SCAN+U is usually too narrow, so it needn't be nearer the real one than the gap without.", "r²SCAN+U can choose the wrong magnetic order, or give one to a crystal that really has none."], "caution": "The crystal's structure or ground state is in some doubt; see the notes after the results.", "values": {"neel_temperature_K": null}, "structure": {"cell": {"a": 7.053, "b": 11.121, "c": 6.638, "beta": 112.21}, "sites": [["Rb", "2a", 0, 0, 0], ["Rb", "4g", 0, 0.3212, 0], ["Tl", "4h", 0, 0.1781, 0.5], ["Pu", "2d", 0, 0.5, 0.5], ["O", "4i", 0.3497, 0, 0.6879], ["O", "8j", 0.1881, 0.3661, 0.6932]], "relaxed_in": "r²SCAN+U (U = 1 eV on Pu)", "starting_structure": "a calculated one from the Alexandria database"}, "ground_state": {"method": "r²SCAN+U", "program": "dft", "energy_above_hull_meV_per_atom": 80, "magnetic_order": "antiferromagnetic", "kind_of_order_is_decided_in_this_method": false}, "notes_on_the_results": {"notes": ["Because of the f moments of Pu, none of the figures below is given as a value.", "They are fitted to E = −Σ J e·e over pairs of unit vectors, so a positive J favours parallel spins. There are 5 couplings, out to 8.3 Å, which take in those of longer bonds. They have as many terms as there are energies, so nothing tests the fit. The spins are Pu 1.0 μB, by the orders' net moments. Spin–orbit coupling is left out, and the functional describes the f moments of Pu badly, so what follows may be far from the truth.", "The chief couplings in meV, each with the first atom's number of such neighbours and how their spins lie: Pu–Pu −0.08 (4 at 6.58 Å, opposed), 0.00 (2 at 6.64 Å, parallel), −0.03 (2 at 7.05 Å, parallel), −0.01 (2 at 7.64 Å, parallel), −0.01 (4 at 8.35 Å, opposed).", "All of one atom's couplings add up to: Pu +0.32 meV. In such a sum each counts as positive where it favours this order. In the model, parallel spins lie 0.38 meV per spin above this order, with the structure held.", "In the model this order is stable against every small turn, so no spiral, canting or other order lies lower.", "In a classical Monte Carlo (UppASD) it orders at 0.81 K, against 1.2 K in mean field. The Curie–Weiss temperature is −1.7 K for these classical spins.", "Magnons, by UppASD's linear spin-wave theory without anisotropy: their band is 0.75 meV wide, and long waves travel at 0.64 km/s in the fastest direction and 0.21 in the slowest.", "The remaining notes are on the crystal's structure and ground state.", "The ground state's moments on plutonium are the spins alone, without the orbital moments that spin–orbit coupling brings. The real moments on plutonium, and their order, may be quite different, or they may vanish.", "The magnetic order is undecided, since the lowest states are too close to rank with confidence."]}, "run_times": {"this_property": ["r²SCAN+U single point, 2 runs (24 atoms, 18 k-points, spin-polarised): 35 to 47 s each on 4 vCPUs (AMD EPYC).", "r²SCAN+U single point, 8 runs (24 atoms, spin-polarised): from 9 s to 72 s (both of those: 24 k-points) on 16 vCPUs, summing to 2.9 min.", "UppASD, classical Heisenberg Monte Carlo temperature scan with the model's ground state and spin waves (2 spins and 14 couplings per cell, supercells of some thousands of spins): 22 s on 16 vCPUs (AMD EPYC).", "Together these used 58 vCPU-minutes."]}}